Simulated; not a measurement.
{"formula": "Ho4IrIn", "space_group": "F-43m", "property": "plasma frequency and Fermi velocity", "method": {"name": "r²SCAN", "program": "Our DFT code and BoltzTraP2 26.3.1", "known_error": "In our tests on 28 metals, its plasma frequencies missed the measured ones by 13% in the median and were mostly too high, most of all in the magnets Fe and FeSn, at 1.7 and 2.6 times the measured."}, "notes": ["BoltzTraP2 interpolated the bands from 104 irreducible k-points. The sums over the Fermi surface are at 300 K, without spin–orbit coupling. The plasma frequency is Drude's, unscreened. All electrons are taken to have one mean free path λ, which isn't calculated. Correlations that make electrons heavier are left out.", "The remaining notes are on the crystal's structure and ground state.", "Ho is calculated as trivalent, with its 4f electrons held in the core, so their moment and levels are left out. Its PAW file is pslibrary's, regenerated with an added f projector that was set by agreement with VASP.", "The ground state's values with spin–orbit coupling are our DFT code's without it, plus the changes that VASP finds in r²SCAN, since our DFT code can't add it with our PAW files that hold 4f electrons in the core."], "structure": {"cell": {"a": 13.529}, "sites": [["Ho", "16e", 0.0987, 0.0987, 0.0987], ["Ho", "24f", 0.3096, 0, 0], ["Ho", "24g", 0.5588, 0.25, 0.25], ["Ir", "16e", 0.891, 0.891, 0.891], ["In", "16e", 0.333, 0.333, 0.333]], "relaxed_in": "r²SCAN", "starting_structure": "a calculated one from the Materials Project"}, "values": {"plasma_frequency_eV": 1.27, "rms_fermi_velocity_1e5_m_per_s": 1.62, "resistivity_times_mean_free_path_1e-16_ohm_m2": 55.2}, "ground_state": {"method": "r²SCAN", "program": "our DFT code", "energy_above_hull_meV_per_atom": 2, "magnetic_order_without_4f_moments": "none"}, "notes_on_the_results": {"notes": ["On their own k-mesh, these sums have 0.61 states per eV and atom at the Fermi level."]}, "run_times": {"this_property": ["Our DFT code, r²SCAN single point with band energies, 7 runs (24 atoms, 4×4×4 k-mesh): from 16 s (bands at 10 k-points) to 2.9 min (bands at 320 k-points) on 16 vCPUs, summing to 10 min.", "BoltzTraP2, band interpolation and Boltzmann transport, 4 runs (24 atoms, 12 bands): from 3 s (10 irreducible k-points) to 4 s (20 irreducible k-points) on 4 vCPUs (AMD EPYC), summing to 13 s.", "Together these used 2.7 vCPU-hours."]}}